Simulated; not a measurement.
{"material": "amorphous Ni₆₀Nb₄₀", "nominal_atomic_percent": {"Nb": 40, "Ni": 60}, "how_its_cells_were_made": "The learned potential PET-MAD-S 1.6 cooled 6 melts of about 100 atoms (starting temperature 1800 to 2200 K) at 14 to 18 K/ps, with its pressure corrected to DFT's, to 45% of their starting temperature, and then to 300 K in a few ps. VASP, in r²SCAN at one k-point, without spin, then relaxed each glass's atoms and volume at 0 K. So fast a quench leaves more disorder than a real glass has, and the composition may really crystallise or unmix.", "cell": "Number 2 of 6. One cell's values scatter about the glass's.", "atoms_in_the_cell": {"Nb": 40, "Ni": 60}, "structure": {"method": "A learned potential's quench, relaxed in r²SCAN by VASP.", "cubic_cell_side_angstrom": 11.056, "positions_angstrom": {"Nb": [[7.28, 8.71, 8.5], [9.39, 3.21, 1.29], [7.94, 1.26, 3.01], [0.92, 2.26, 10.17], [10.61, 6.28, 1.81], [0.44, 10.34, 5.31], [2.32, 1.4, 4.74], [6.19, 1.34, 8.35], [2.01, 7.09, 8.85], [5.54, 6.04, 5.5], [5.86, 5.22, 0.66], [2.21, 5.04, 2.77], [7.67, 9.45, 0.2], [4.83, 8.29, 10.46], [2.11, 3.3, 7.07], [10.5, 4.56, 5.89], [5.74, 10.6, 4.49], [11.02, 1.77, 3.27], [3.47, 1.04, 9.65], [8.88, 7.03, 10.85], [4.02, 8.65, 2.66], [6.3, 4.32, 8.7], [4.67, 9.99, 7.35], [1.74, 0.43, 7.6], [6.72, 3.82, 3.9], [10.79, 4.89, 10.27], [1.1, 10.22, 10.57], [4.32, 1.49, 6.41], [8.68, 2.47, 9.84], [4.83, 1.49, 1.34], [8.9, 5.3, 8.33], [10.99, 7.63, 6.19], [8.6, 9.18, 4.78], [1.35, 10.17, 2.51], [2.47, 6.13, 5.91], [8.56, 6.22, 4.31], [9.89, 0.42, 0.68], [8.6, 2.27, 7.11], [9.52, 10.04, 7.35], [3.33, 3.69, 0.14]], "Ni": [[8.54, 7.81, 2.4], [9.96, 10.54, 3.09], [2.2, 4.53, 9.18], [4.94, 2.02, 3.85], [6.65, 6.41, 7.56], [6.33, 7.63, 1.31], [5.62, 10.16, 1.57], [10.17, 7.41, 8.58], [11.02, 1.92, 6.04], [8.61, 7.3, 6.62], [3.92, 6.44, 1.32], [6.64, 6.67, 9.87], [1.31, 3.71, 4.61], [0.68, 9.28, 8.24], [6.08, 6.04, 3.02], [4.21, 5.79, 9.81], [3.65, 0.08, 2.9], [2.77, 2.63, 2.72], [10.69, 8.28, 3.58], [3.75, 3.97, 4.98], [7.31, 0.92, 0.48], [9.81, 9.41, 9.89], [0.87, 3.55, 1.35], [3.46, 10.37, 0.53], [6.91, 3.12, 1.47], [4.05, 5.17, 7.44], [7.83, 4.72, 6.16], [10.36, 9.01, 1.24], [1.99, 8.19, 4.44], [0.46, 5.46, 7.81], [8.1, 0.02, 9.3], [3.12, 10.25, 5.15], [6.84, 1.69, 5.34], [4.5, 7.57, 7.88], [1.64, 7.54, 2.18], [10.44, 0.67, 8.99], [5.82, 2.65, 10.48], [7.22, 10.78, 6.69], [4.16, 3.14, 8.68], [0.49, 6.19, 4.22], [7.97, 4.64, 10.68], [8.94, 2.97, 4.66], [0.3, 7.66, 10.63], [3.86, 6.42, 3.76], [4.32, 8.22, 5.28], [5.63, 10.66, 10.1], [2.43, 8.64, 6.8], [1.94, 1.22, 1.09], [1.79, 5.82, 0.32], [6.5, 8.49, 6.14], [4.59, 4.12, 2.51], [10.38, 4.35, 3.29], [5.71, 3.54, 6.45], [3.03, 9.46, 9.14], [9.14, 0.58, 5.18], [7.66, 10.02, 2.58], [10.74, 3.17, 8.18], [8.16, 5.35, 1.97], [6.4, 8.23, 3.71], [2.54, 8.19, 0.2]]}}, "density": {"method": "The volume that VASP's r²SCAN gave after the learned potential's quench.", "known_error": "Against 31 measured amorphous metals it was 3% high on average, and its root-mean-square error in a change was 9%.", "g_per_cm3": 8.89}, "resistivity": {"method": "Calculated by the Kubo–Greenwood formula, in r²SCAN without spin, by our plane-wave PAW DFT code, at 500 eV on a shifted 3×3×3 mesh. The formula's delta function is broadened to a half-width of 0.1 eV at 1/e of its height. The conductivity is averaged over the axes. The structure is VASP's relaxed one, with no thermal motion, so the temperature enters only by the Fermi function. Spin–orbit coupling, localisation beyond the cell, and a real sample's impurities, voids and surfaces are left out.", "known_error": "It narrowly missed our bar on 93 measured amorphous metals with under 40% of Mn, Fe and Co. It was about 10% low on average, and the root-mean-square error of the logarithm was 26% (32% among films), against 53% for one constant. By a split made afterwards, the 71 that are based on transition metals give 21% against 28%, with 83% of clearly different pairs in the right order, where our bar is 85%. All ten that measure over 300 µΩ cm came out at 0.4 to 0.7 of that. Only one of the 93 held nitrogen, and none was a boride or phosphide of an early transition metal.", "cautions": ["Some of these results are doubtful; see the notes after them."], "at_300_k_microohm_cm": 158.0, "at_other_broadenings_microohm_cm": {"0.05 eV": 156.0, "0.2 eV": 146.0, "0.4 eV": 137.0}, "notes_on_the_results": {"cautions": ["In this cell, the program found no broadening at which the conductivity is level at 300 K.", "Among the checked alloys that were calculated at 100 to 200 µΩ cm, one constant did as well as this method (22%), so a small difference from another such alloy may not be real."]}}, "density_of_states": {"method": "Our sums over the same levels, in r²SCAN without spin, by our plane-wave PAW DFT code, each broadened by exp(−x²/s²) with s = 0.15 eV, and counting both spins.", "known_error": "It wasn't checked against measurements. A measured Sommerfeld coefficient is larger than the bare one, by the electrons' coupling to vibrations and spins.", "at_the_fermi_level_per_ev_and_atom": 0.85}, "run_times": ["r²SCAN ground state and Kubo–Greenwood sums in our DFT code (100 atoms): 318 s on 16 vCPUs (AMD EPYC)."]}